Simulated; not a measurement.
{"formula": "Na2PuZr2Se6", "space_group": "C2/m", "property": "magnetic ground state among collinear orders", "method": {"name": "r²SCAN+rVV10", "program": "dft", "known_error": "On compounds of Ce, Yb and the actinides in our tests, it told rightly whether a magnet has a net moment or is an antiferromagnet in 29 of 41, and gave moments to 30 of 43 that have no magnetic order."}, "notes": ["The moments are spins alone, and a site's is that within a sphere whose radius is about 0.4 of its atom's shortest bond.", "The values with spin–orbit coupling rest on a further run, with no atom moved and the spins started along c. All the others leave it out. A small change in an actinide's spin doesn't show that the coupling matters little.", "A partly filled 5f shell has several states in r²SCAN, and a calculation can end in one that is up to 0.1 eV per atom above the lowest, with another gap and another ranking of the magnetic orders. In our tests, r²SCAN's volumes for metals with moments on plutonium ran from 6% too small to 10% too large.", "The moments on plutonium are the spins alone, without the orbital moment, which opposes the spin and is usually as large or larger. The real moments on plutonium, and their order, may be quite different, and in many such metals they vanish. With five 5f electrons plutonium's real moment is about 1 μB at most, and with six it is zero, so a larger spin here doesn't mean a larger real moment.", "DFT can miss strong correlation in the 5f bands of plutonium, so the real states at the Fermi level may be quite different.", "r²SCAN+rVV10 can give a metal moments that are too large, or that the real one lacks, and can choose the wrong order."], "caution": "Some of these results are doubtful; see the notes after them.", "structure": {"cell": {"a": 6.787, "b": 11.996, "c": 7.27, "beta": 108.07}, "sites": [["Na", "4g", 0, 0.1602, 0], ["Pu", "2c", 0, 0, 0.5], ["Zr", "4h", 0, 0.3335, 0.5], ["Se", "4i", 0.2807, 0, 0.27], ["Se", "8j", 0.2487, 0.177, 0.7283]], "relaxed_in": "r²SCAN+rVV10", "starting_structure": "a calculated one from the Alexandria database"}, "values": {"magnetic_order": "antiferromagnetic", "kind_of_order_is_decided_in_this_method": false, "net_moment_μB_per_formula_unit": 0.0, "site_moments_μB": {"Pu": [4.92, -4.92], "Zr": [0.2, -0.2]}, "with_spin_orbit": {"sizes_of_spin_moments_μB": {"Pu": 4.7, "Zr": 0.22}}, "without_it_on_the_same_k_points": {"sizes_of_spin_moments_μB": {"Pu": 4.92, "Zr": 0.2}}, "list_of_orders": [{"order": "the ground state's order (spins opposed in none of the Pu–Pu pairs at 6.79 Å, none at 6.89 Å and all at 7.27 Å)", "energy_meV_per_magnetic_atom": -0.9}, {"order": "parallel spins", "energy_meV_per_magnetic_atom": 0}, {"order": "spins opposed in half of the Pu–Pu pairs at 6.79 Å, 1/4 at 6.89 Å and none at 7.27 Å", "energy_meV_per_magnetic_atom": 36}, {"order": "spins opposed in all of the Pu–Pu pairs at 6.79 Å, half at 6.89 Å and none at 7.27 Å", "energy_meV_per_magnetic_atom": 39}]}, "ground_state": {"method": "r²SCAN+rVV10", "program": "dft", "energy_above_hull_meV_per_atom": 31}, "notes_on_the_results": {"notes": ["By their coarse meshes of k-points, the list's energies can be several meV off.", "The magnetic order is undecided, since the lowest states are too close to rank with confidence. One of them has a net moment of 6.0 μB per formula unit, and the values are for another. Spins are parallel out to 6.89 Å, and opposed in all of the Pu–Pu pairs at 7.27 Å and in all at 8.27 Å. The spins form alternating (001) layers, 6.9 Å apart. With its spins parallel, the net moment is 5.99 μB per formula unit, which counts the spin outside the spheres too.", "This is the lowest state found from seven collinear starts. The list's distances and energies, per Pu, are from rougher runs with fewer k-points, on the structure relaxed from parallel spins. With the full k-points, and relaxed only where that promised a gain, this state lies 2.5 meV per Pu below parallel spins. Relaxing this order promised next to no gain, so its structure is the one to which the parallel start relaxed. The list leaves out further states, from +39 up."]}}